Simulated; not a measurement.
{"formula": "MnPt5Sb", "space_group": "P4/mmm", "property": "magnetic ground state among collinear orders", "method": {"name": "r²SCAN", "program": "dft", "known_error": "On metals of V to Ni other than oxides and halides in our tests, it told rightly whether a magnet has a net moment or is an antiferromagnet in 82 of 96, made strong magnets' net moments 14% too large on average, and gave moments to 13 of 22 that have no magnetic order. Its competing phases and elements may have used any of our builds. Put on one zero, their energies agreed within 0.13 meV per atom in nine of ten, but about one magnetic run in fifty ended in another state."}, "notes": ["The moments are spins alone, and a site's is that within a sphere whose radius is about 0.4 of its atom's shortest bond.", "A label such as Pt1 counts that element's sites, in the structure's order.", "The values with spin–orbit coupling rest on a further run, with no atom moved and the spins started along c. All the others leave it out.", "The polarisation is averaged over about 0.1 eV.", "Moments that are too large can reverse the polarisation's sign, as they do in iron.", "In our tests r²SCAN made most magnetic metals' net moments too large, a few by over half. A weak moment can be several times too large, and even a large one may not be real."], "caution": "Some of these results are doubtful; see the notes after them.", "structure": {"cell": {"a": 3.941, "c": 7.597}, "sites": [["Mn", "1a", 0, 0, 0], ["Pt", "1c", 0.5, 0.5, 0], ["Pt", "4i", 0, 0.5, 0.2574], ["Sb", "1d", 0.5, 0.5, 0.5]], "relaxed_in": "r²SCAN", "starting_structure": "a calculated one, made by putting other elements into a structure from the Materials Project or the Crystallography Open Database and relaxing it with the learned potential PET-OMat"}, "values": {"magnetic_order": "ferromagnetic", "kind_of_order_is_decided_in_this_method": true, "net_moment_μB_per_formula_unit": 4.63, "magnetisation_T": 0.46, "site_moments_μB": {"Mn": 4.16, "Pt1": 0.16, "Pt2": 0.08}, "spin_polarisation_at_fermi_level_percent": 19, "with_spin_orbit": {"sizes_of_spin_moments_μB": {"Mn": 4.14}, "net_spin_moment_μB_per_formula_unit": 4.56}, "without_it_on_the_same_k_points": {"sizes_of_spin_moments_μB": {"Mn": 4.15}, "net_spin_moment_μB_per_formula_unit": 4.52}, "list_of_orders": [{"order": "parallel spins", "energy_meV_per_magnetic_atom": 0}, {"order": "spins opposed in none of the Mn–Mn pairs at 3.94 Å and all at 7.60 Å", "energy_meV_per_magnetic_atom": 15.5}, {"order": "spins opposed in 1/4 of the Mn–Mn pairs at 3.94 Å and none at 7.60 Å", "energy_meV_per_magnetic_atom": 18.1}, {"order": "spins opposed in half of the Mn–Mn pairs at 3.94 Å and all at 7.60 Å", "energy_meV_per_magnetic_atom": 21}, {"order": "spins opposed in all of the Mn–Mn pairs at 3.94 Å and none at 7.60 Å", "energy_meV_per_magnetic_atom": 54}]}, "ground_state": {"method": "r²SCAN", "program": "dft", "energy_above_hull_meV_per_atom": 0}, "notes_on_the_results": {"notes": ["By their coarse meshes of k-points, the list's energies can be several meV off.", "This is the lowest state found from seven collinear starts. The list's distances and energies, per Mn, are from rougher runs with fewer k-points, on the structure relaxed from parallel spins. With the two compared states relaxed and with the full k-points, the best other state lies 21 meV per Mn higher. The list leaves out further states, from +22 up."]}}